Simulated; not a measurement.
{"formula": "Bi2Te3", "space_group": "R3m", "property": "Seebeck coefficient against doping and temperature", "of": {"carriers": "electrons"}, "method": {"name": "Boltzmann equation at a constant relaxation time, on HSE06's bands with spin–orbit coupling, as our own script fitted them to its levels and r²SCAN's", "program": "The DFT code and BoltzTraP2 26.3.1", "known_error": "In our tests on 16 doped crystals with gaps under 1 eV in r²SCAN, it missed 66 measured coefficients by 20 μV/K in the median, and nine in ten by under 70. Our checks add no k-points between the lines that a note describes, so a value can occasionally be off by several times what they show, above all where many bands cross near an edge, as in a supercell."}, "notes": ["The undoped values hang on the gap, and the coefficient above all on the assumption that electrons and holes have the same relaxation time.", "Each mass is that of one parabolic band with as many electrons and the same conductivity or Seebeck coefficient. Those are of the electrons alone, and count the undoped crystal's own among them.", "While one sign of carrier conducts, the coefficient depends on how the relaxation time changes with energy, and not on its length. The second set of values has scattering in proportion to the density of states, which in doped crystals missed measurements by more, nearly always falling short, and sometimes had the wrong sign.", "Doping only moves the Fermi level in the static crystal's bands, which is crude at 10²¹ per cm³. Phonon drag and polarons are left out, and whether the crystal can be so doped or so heated isn't calculated.", "The remaining notes are on the crystal's structure and ground state.", "The ground state's two gaps alone don't show whether spin–orbit coupling has inverted the bands.", "Without spin–orbit coupling, the gap in r²SCAN+rVV10 of a compound of Pb, Bi or Po can be far wider than the real one, as it is in PbTe and Bi₂Te₃.", "With spin–orbit coupling a gap in r²SCAN+rVV10 is usually too narrow, unless the bands are inverted, so it needn't be nearer the real one than the gap without."], "caution": "Some of these results are doubtful; see the notes after them.", "structure": {"cell": {"a": 4.371, "c": 32.132}, "sites": [["Bi", "3a", 0, 0, 0], ["Bi", "3a", 0, 0, 0.13], ["Te", "3a", 0, 0, 0.2799], ["Te", "3a", 0, 0, 0.5169], ["Te", "3a", 0, 0, 0.7318]], "relaxed_in": "r²SCAN+rVV10", "starting_structure": "a calculated one from the Alexandria database"}, "values": {"net_doping_per_cm3": [1e+18, 1e+19, 1e+20, 1e+21], "seebeck_coefficient_microvolt_per_K": {"300 K": [-387, -212, -56, null], "600 K": [-121, -211, -104, null], "900 K": [-71, -106, -132, null]}, "seebeck_coefficient_with_scattering_by_density_of_states_microvolt_per_K": {"300 K": [-363, -179, -40, null], "600 K": [-254, -227, -78, null], "900 K": [-193, -187, -102, null]}, "seebeck_coefficient_by_axis_microvolt_per_K": {"a": {"300 K": [-392, -213, -54, null], "600 K": [-154, -221, -101, null], "900 K": [-103, -130, -130, null]}, "c": {"300 K": [-252, -148, -127, null], "600 K": [312, null, -186, null], "900 K": [262, 205, -197, null]}}, "conductivity_over_relaxation_time_1e18_per_ohm_m_s": {"300 K": [0.12, 1.1, 9.6, null], "600 K": [0.8, 1.3, 9.2, null], "900 K": [2.8, 3.1, 8.9, null]}, "conductivity_over_relaxation_time_by_axis_1e18_per_ohm_m_s": {"a": {"300 K": [0.17, 1.6, 14, null], "600 K": [1.1, 1.9, 13, null], "900 K": [3.9, 4.3, 13, null]}, "c": {"300 K": [0.011, 0.082, 0.54, null], "600 K": [0.17, 0.14, 0.81, null], "900 K": [0.76, 0.69, 1.2, null]}}, "undoped_seebeck_coefficient_microvolt_per_K": {"300 K": -160, "600 K": -99, "900 K": -66}, "undoped_seebeck_coefficient_with_scattering_by_density_of_states_microvolt_per_K": {"300 K": -418, "600 K": -254, "900 K": -193}, "undoped_seebeck_coefficient_by_axis_microvolt_per_K": {"a": {"300 K": -205, "600 K": -134, "900 K": -100}, "c": {"300 K": 372, "600 K": 332, "900 K": 267}}, "undoped_conductivity_over_relaxation_time_1e18_per_ohm_m_s": {"300 K": 0.028, "600 K": 0.77, "900 K": 2.8}, "undoped_conductivity_over_relaxation_time_by_axis_1e18_per_ohm_m_s": {"a": {"300 K": 0.039, "600 K": 1.1, "900 K": 3.8}, "c": {"300 K": 0.0066, "600 K": 0.18, "900 K": 0.77}}, "undoped_carriers_of_each_sign_per_cm3": {"300 K": 1.7e+17, "600 K": 5.4e+18, "900 K": 2.2e+19}, "fermi_level_above_the_conduction_band_bottom_eV": {"300 K": [-0.06, 0.01, 0.15, null], "600 K": [-0.08, -0.03, 0.14, null], "900 K": [-0.05, -0.03, 0.12, null]}, "conductivity_mass_in_electron_masses": {"300 K": [0.25, 0.26, 0.29, null], "600 K": [0.28, 0.28, 0.31, null], "900 K": [0.3, 0.3, 0.33, null]}, "seebeck_mass_in_electron_masses": {"300 K": [0.5, 0.49, 0.41, null], "600 K": [0.45, 0.45, 0.41, null], "900 K": [0.42, 0.42, 0.41, null]}, "highest_power_factor_over_relaxation_time_1e10_W_per_m_K2_s": {"300 K": 5.4, "600 K": 11, "900 K": 20}, "doping_at_that_power_factor_per_cm3": {"300 K": 2e+19, "600 K": 5e+19, "900 K": 7e+20}, "seebeck_coefficient_at_that_power_factor_microvolt_per_K": {"300 K": -155, "600 K": -150, "900 K": -72}, "with_a_coefficient_of_at_least_100_microvolt_per_K": {"highest_power_factor_over_relaxation_time_1e10_W_per_m_K2_s": {"900 K": 16}, "doping_at_that_power_factor_per_cm3": {"900 K": 1e+20}, "seebeck_coefficient_at_that_power_factor_microvolt_per_K": {"900 K": -125}}, "gap_of_these_bands_eV": 0.25}, "ground_state": {"method": "r²SCAN+rVV10", "program": "dft", "energy_above_hull_meV_per_atom": 10, "magnetic_order": "none"}, "notes_on_the_results": {"notes": ["The bands are r²SCAN's, corrected by a fit to HSE06's own levels at 46 k-points. Near the edges the fit misses a point that is left out of it by about 5 meV, on average.", "The bands have a gap of 0.25 eV, against a gap of 0.22 eV in r²SCAN with spin–orbit coupling. HSE06 was made self-consistent on a thin k-mesh, which can widen a narrow gap by about 0.05 eV.", "Within 0.3 eV of their bottom, the conduction bands have minima at a point near k = (0, 0, 0.56) (2 valleys). Here k is in the reciprocal axes of the conventional cell. Valleys with a barrier of under 15 meV between them count as one. Where two bands cross, the interpolation can make the crossing look like a valley.", "The sums count the calculated bands' states within 1.2 eV of the band edges, with BoltzTraP2's limit on the Fermi function's argument (fd._FD_XMAX) set to 60. For the second set, our script finds the mean squared velocity at each energy in bins of 0.005 meV, on up to eight randomly shifted k-meshes.", "BoltzTraP2 interpolated the bands from 1,862 k-points that symmetry leaves distinct, and misses further points near the edges by about 1 meV. The crystal's lattice planes lie up to 10.7 Å apart, so each k-point near a band edge was put on a line of 16 across the zone, at right angles to those planes. As a check, the sums were repeated with lines of half as many, and with a Fourier series that is smoother from one line to the next, and on a coarser mesh of the interpolated bands, each time with other random shifts. That changes the given tables of Seebeck coefficients and conductivities by 5% or less, with a coefficient's size taken as at least 86 μV/K and at most 500. Any that it changes by over 5%, or doesn't give, is null, as is an axis's coefficient wherever its conductivity is. So is any mass or power factor that rests on one, or itself changes by over 10%, or whose best doping isn't settled.", "The undoped crystal's own electrons and holes change the coefficient by 10 μV/K or more up to 10¹⁸ per cm³ at 300 K, up to 10¹⁹ at 600 K and up to 10¹⁹ at 900 K, and the second set's often at heavier doping and lower temperature too. Those values hang on the gap, and on giving electrons and holes the same relaxation time.", "A Seebeck coefficient is also null where the Fermi level would lie over 0.5 eV beyond the gap, which wasn't calculated.", "The values without an axis are for grains of all orientations side by side. It can conduct under 5% as well along c as it does at best, so the coefficient there is of little use, and a few carriers of the other sign can set it.", "The highest power factor is sought among the dopings of 10¹⁷ to 10²¹ per cm³ that give the coefficient the carriers' own sign, and leave the Fermi level within 0.5 eV of the gap. At 900 K it is still rising at one of those limits. At 900 K its coefficient is under 100 μV/K in size, so the carriers' own conduction of heat would leave a poor thermoelectric.", "The remaining notes are on the crystal's structure and ground state.", "The crystal lies 10 meV per atom above another structure of this formula, a measured one (COD 9012064) in space group R-3m."]}, "run_times": {"this_property": ["r²SCAN single point, 2 runs (5 atoms): 6 s (64 k-points) and 12 s (338 k-points) on 4 vCPUs (AMD EPYC).", "r²SCAN single point with band energies, 2 runs (5 atoms, 144 k-points): 9 s (bands at 8 k-points) and 17 s (bands at 94 k-points) on 4 vCPUs (AMD EPYC).", "r²SCAN+SOC single point with band energies, 4 runs (5 atoms, 121 k-points): from 15 s (bands at 42 k-points) to 29 s (bands at 146 k-points) on 16 vCPUs (AMD EPYC), summing to 93 s.", "r²SCAN+SOC single point with band energies, 3 runs (5 atoms, 121 k-points): from 12 s (bands at 1 k-point) to 18 s (bands at 8 k-points) on 4 vCPUs (AMD EPYC), summing to 46 s.", "Gaussian-process model of a hybrid's correction to the bands, 3 runs: 3 s each on 4 vCPUs (AMD EPYC), summing to 9 s.", "HSE06+SOC single point with band energies, 2 runs (5 atoms, 32 k-points, light settings): 2.3 min (bands at 17 k-points) and 3.5 min (bands at 21 k-points) on 16 vCPUs (AMD EPYC).", "r²SCAN+SOC single point with band energies, 9 runs (5 atoms, 121 k-points): from 37 s to 58 s (both of those: bands at 166 k-points) on 16 vCPUs (Intel Xeon), summing to 6.4 min.", "BoltzTraP2, band interpolation and Boltzmann transport, 4 runs (5 atoms, 12 bands): from 60 s to 2.1 min (both of those: 1,862 irreducible k-points) on 4 vCPUs (AMD EPYC), summing to 6.2 min.", "BoltzTraP2, band interpolation and search for valleys (5 atoms, 12 bands, 376 irreducible k-points): 22 s on 4 vCPUs (AMD EPYC).", "Together these used 4.2 vCPU-hours."]}}